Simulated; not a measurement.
{"formula": "Ba2FeV2O9", "space_group": "P2_1/m", "property": "relaxed structure and formation energy", "method": {"name": "r²SCAN+U (U = 2.5 eV on Fe and 1 eV on V)", "program": "dft", "known_error": "On oxides and halides with a U in our tests, it missed measured formation enthalpies by 0.03 eV per atom and volumes by 1% on average. Its competing phases and elements may have used one too. Put on one zero, their energies agreed within 0.13 meV per atom in nine of ten, but about one magnetic run in fifty ended in another state."}, "notes": ["A learned potential took the relaxation's first steps, and DFT finished it. No distortion of lower symmetry was looked for, except any that an order of spins or orbitals brings, so the crystal may be unstable against one.", "The hull is built from a list of measured and predicted phases of these elements, in the same method. Most of those were relaxed by a learned potential and then loosely by DFT, which in a few left the potential's cell as it was.", "The energies of the metals with a U, and of O₂, F₂ and Cl₂, each have a shift that is fitted to measured formation enthalpies.", "A label such as Ba1 counts that element's sites, in the structure's order.", "The formation energy is relative to bcc Ba, Fe's fitted energy, V's fitted energy and O₂'s fitted energy.", "In our tests on oxides, the gap in r²SCAN with a U missed measured ones by 0.5 eV on average, and was about as often too wide as too narrow.", "r²SCAN+U can choose the wrong magnetic order, or give one to a crystal that really has none."], "caution": "Some of these results are doubtful; see the notes after them.", "values": {"formation_energy_eV_per_atom": -2.584, "energy_above_hull_meV_per_atom": 43, "band_gap_eV": 0.74, "gap_is_direct": false, "least_direct_gap_eV": 0.76, "density_g_per_cm3": 4.58, "volume_Å3_per_atom": 14.93, "magnetic_order": "ferromagnetic", "kind_of_order_is_decided_in_this_method": false, "net_moment_μB_per_formula_unit": 4.0, "dimensions_of_bonding": 3, "is_polar": false, "nearest_neighbours_Å": {"V–O": 1.66, "Fe–O": 1.83, "Ba–O": 2.67}, "neighbours": {"Ba1": "10 O at 2.67 to 3.05 Å", "Ba2": "11 O (6 at 2.67 to 2.85 and 5 at 3.33 to 3.41 Å) [1 more O at 3.79 Å]", "Fe": "6 O (2 at 1.83, 2 at 1.96 and 2 at 2.05 Å) [FeO₆ octahedron, uneven bonds, angles 82 to 98°]", "V1 and V2": "4 O at 1.66 to 1.81 Å [VO₄ tetrahedron]", "O1 and O3": "1 V at 1.66 Å and 3 Ba (1 at 2.67 to 2.68 and 2 at 3.33 to 3.37 Å)", "O2": "2 Fe at 1.83 Å (105° apart) and 1 Ba at 2.88 Å", "O4": "1 V at 1.67 Å and 3 Ba (1 at 2.78 and 2 at 3.05 Å)", "O5": "1 V at 1.81 Å and 2 Fe at 2.05 Å", "O6": "1 V at 1.76 Å, 1 Fe at 1.96 Å (V–O–Fe 122°) and 2 Ba at 2.85 and 2.97 Å", "O7": "1 V at 1.69 Å and 3 Ba (1 at 2.67, 1 at 2.72 and 1 at 2.84 Å)"}, "shortest_distances_of_other_pairs_Å": {"Fe–Fe": 2.91, "Fe–V": 3.25, "Ba–V": 3.5, "Ba–Fe": 3.86}, "lowest_mixture_of_other_formulas": [{"formula": "Ba2V2O7", "space_group": "P-1", "share_of_atoms": 0.786, "formation_energy_eV_per_atom": -2.956, "structure_is_from": "the Materials Project"}, {"formula": "Fe2O3", "space_group": "R-3c", "share_of_atoms": 0.179, "formation_energy_eV_per_atom": -1.703, "structure_is_from": "the Materials Project"}, {"formula": "O2", "share_of_atoms": 0.036}], "energy_above_that_mixture_meV_per_atom": 43}, "structure": {"cell": {"a": 8.451, "b": 5.824, "c": 9.323, "beta": 114.34}, "sites": [["Ba", "2e", 0.293, 0.25, 0.4064], ["Ba", "2e", 0.7005, 0.25, 0.2299], ["Fe", "2a", 0, 0, 0], ["V", "2e", 0.5795, 0.25, 0.8054], ["V", "2e", 0.99, 0.25, 0.6851], ["O", "2e", 0.1241, 0.25, 0.5953], ["O", "2e", 0.1433, 0.25, 0.0676], ["O", "2e", 0.4793, 0.25, 0.9261], ["O", "2e", 0.7843, 0.25, 0.5511], ["O", "2e", 0.8125, 0.25, 0.918], ["O", "4f", 0.0252, 0.4995, 0.8008], ["O", "4f", 0.4889, 0.5177, 0.3134]], "relaxed_in": "r²SCAN+U (U = 2.5 eV on Fe and 1 eV on V)", "before_relaxation": {"source": "a calculated one from the Alexandria database", "space_group": "P2_1/m", "cell": {"a": 8.676, "b": 5.913, "c": 9.493, "beta": 114.69}, "sites": [["Ba", "2e", 0.2877, 0.25, 0.4063], ["Ba", "2e", 0.6973, 0.25, 0.2348], ["Fe", "2a", 0, 0, 0], ["V", "2e", 0.588, 0.25, 0.8034], ["V", "2e", 0.9995, 0.25, 0.6905], ["O", "2e", 0.1362, 0.25, 0.6042], ["O", "2e", 0.1444, 0.25, 0.074], ["O", "2e", 0.4967, 0.25, 0.9304], ["O", "2e", 0.7954, 0.25, 0.5525], ["O", "2e", 0.8204, 0.25, 0.9085], ["O", "4f", 0.036, 0.5016, 0.8048], ["O", "4f", 0.4852, 0.5169, 0.3156]]}}, "notes_on_the_results": {"notes": ["Through its 10 O, Ba1 shares faces with 2 Ba, edges with 4 Ba, 2 Fe and 3 V, and corners with 2 Ba and 3 V. Through its 11 O, Ba2 shares faces with 2 Ba, edges with 6 Ba, 2 Fe and 5 V, and a corner with 1 V. Through its 6 O, Fe shares edges with 4 Ba and 2 Fe, and corners with 4 V. Through its 4 O, each V shares edges with 4 Ba, and corners with 2 Ba and 2 Fe.", "No other structure of this formula was found to lie lower.", "The magnetic order is undecided, since the lowest states are too close to rank with confidence.", "Occupations of the d shells' natural orbitals, out of 1 for each spin, with U = 2.5 eV on Fe and 1 eV on V: Fe, majority 1.00, 0.99 × 3, 0.72 and minority 0.37, 0.28, 0.20, 0.11 × 2; V1, majority 0.37 × 2, 0.33, 0.30, 0.29 and minority 0.37, 0.36, 0.32, 0.30, 0.28; V2, majority 0.37, 0.36, 0.34, 0.30, 0.29 and minority 0.37, 0.35, 0.34, 0.30, 0.27.", "The electrons with a U may settle in several states, and this is the lowest that a search found in this cell.", "The band gap is indirect, from Γ to a point near k = (0, 0.29, 0). Both edges of the gap belong to the majority spin. The least direct gap within one spin lies at Γ. Here k is in the reciprocal axes of the conventional cell."]}, "run_times": {"relaxation_and_ground_state": ["The learned potential PET-OMat, first guess at the structure, which DFT may not use (28 atoms): 9 s on 4 vCPUs (Intel Xeon).", "r²SCAN+U single point, 23 runs: from 10 s (28 atoms, 24 k-points, spin-polarised) to 63 s (56 atoms, 48 k-points, spin-polarised) on 16 vCPUs (AMD EPYC), summing to 12 min.", "r²SCAN+U single point, 2 runs (28 atoms, 18 k-points, spin-polarised, light settings): 23 to 26 s each on 4 vCPUs (AMD EPYC).", "r²SCAN+U search for the lowest filling of the orbitals, 2 runs (28 atoms, 9 k-points, spin-polarised, light settings): 25 to 29 s each on 4 vCPUs (AMD EPYC).", "r²SCAN+U relaxation, 2 runs (spin-polarised, 8 steps): 48 s (28 atoms, 48 k-points) and 92 s (56 atoms, 24 k-points) on 16 vCPUs (AMD EPYC).", "r²SCAN+U single point with band energies, 2 runs (28 atoms, 96 k-points, spin-polarised): 36 s (bands at 20 k-points) and 65 s (bands at 126 k-points) on 16 vCPUs (AMD EPYC).", "Together these used 4.4 vCPU-hours."]}}